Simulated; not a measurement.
{"material": "La on GaN(000-1)", "family": "contacts to nitride semiconductors", "design": {"semiconductor": "GaN", "face": "(000-1)", "contact": "La"}, "name": "La on GaN(000-1)", "semiconductor": "GaN", "semiconductor_face": "(000-1)", "contact": "La", "contact_structure": "fcc", "contact_space_group": "Fm-3m", "spin": "none, so any magnetic order is left out", "terminating_element": null, "segregated_element": null, "method": "Periodic cells of alternating semiconductor and contact, each with two interfaces and its own orientation of the contact, which takes the strain. The learned potential PET-MAD chose each cell's endings and arrangement. Our DFT code then relaxed all but the semiconductor's middle in r²SCAN (PAW, 480 eV). A barrier joins r²SCAN's Fermi level to the bulk's HSE06 band edges through the electrostatic potential in that middle, with spin–orbit coupling in the valence edge. It is the named face's, and the interface energy is the mean of that face's and the opposite one's. The interface energy is against the bulk semiconductor and the strained contact, whose strain energy is the learned potential's, at the chemical potentials given, which are in the middle of any range that is left free, and against the pure element for any added atoms. That with no reservoir has each cell at the potentials that favour it least, of those that the two crystals allow. A relaxation has settled once its forces are under 0.12 eV/Å and the next step promises under 0.03 eV, or once they are under 0.35 eV/Å and two steps have gained under 0.03 eV.", "check_against_measurements": {"summary": "This method failed its comparison with measurements on such contacts. Against published electron barriers of 13 contacts on GaN and AlN, it was 1.16 eV off (root mean square), though studies of n-type and p-type layers differ by more than that among themselves. Within one study, the difference between two contacts was 1.00 eV off, which is worse than the 0.42 eV of predicting none. AlGaN₂, BN, most compounds and interface energies are unchecked. That comparison came before the search was made to favour stoichiometric faces, and a rerun of most of its cases was still worse than predicting none. The calculated gaps of GaN and AlN are 3.15 and 5.61 eV, against a measured 3.43 (Liu et al., MRS Proceedings) and 6.02 (Physical Review B 82, 075208, 2010). So these values are this method's, and aren't known to be a real contact's.", "properties": {}}, "notes": ["on this polar face the barrier is rough, as the potential's slope in the semiconductor's middle is followed in a straight line to the face", "every interface is clean and at 0 K; the search lets the outer 3 to 4 Å of each crystal mix, which for a reactive metal can take up most or all of the contact, as that may be only 11 Å thick", "the search is short and can miss the lowest arrangement, and the barriers have no image lowering or band bending", "the k-mesh is shifted to leave out the zone's centre, so states at a band's very edge aren't sampled; a negative barrier means that the Fermi level lies in the band, and its size is rough", "VASP supplied the band edges' small steps from the k-mesh to the true extrema, and the spin–orbit shift", "in choosing the cells, any more or less N than a stoichiometric face has was priced at whichever end of the semiconductor's range of chemical potentials favours it least", "the search could add or remove outer atoms, so the element that meets the contact needn't be the one that usually ends this face"], "caution": "Some of these results are doubtful; see the notes after them.", "electron_barrier_eV": 0.9, "hole_barrier_eV": 2.25, "hse06_band_gap_eV": 3.15, "interface_energy_J_per_m2": -1.24, "interface_energy_with_no_reservoir_J_per_m2": -0.95, "values_are": "means over the cells", "cells_without_a_result": 0, "barrier_standard_error_eV": 0.27, "barrier_standard_error_is": "from the 0.27 eV by which such a contact's cells usually scatter", "chemical_potentials_against_the_elements_eV": {"Ga": -0.65, "N": -0.65, "La": 0.0}, "cells": [{"contact_face": "(111)", "contact_strains_percent": [-1.5, -1.5], "area_angstrom2": 35.2, "formula": "Ga30La14N32", "electron_barrier_eV": 0.9, "hole_barrier_eV": 2.25, "interface_energy_J_per_m2": -1.24, "rough_electron_barrier_at_the_opposite_face_eV": -0.6, "depth_of_the_deepest_atom_whose_bonding_differs_from_the_bulks_angstrom": 5.7, "k_mesh": [6, 6, 1], "largest_force_eV_per_angstrom": 0.104, "relaxation_settled": true, "thickest_mixed_layer_angstrom": 4.0, "contact_atoms": 14, "contact_atoms_over_3.6_angstrom_from_the_semiconductors": 3, "structure_from_the_learned_potential": {"lattice_angstrom": [[6.377, 0.0, 0.0], [3.188, 5.523, 0.0], [2.67, 2.162, 34.678]], "species": ["N", "N", "Ga", "La", "La", "N", "La", "Ga", "Ga", "N", "N", "Ga", "N", "N", "Ga", "Ga", "Ga", "Ga", "Ga", "N", "N", "N", "N", "Ga", "Ga", "Ga", "Ga", "N", "N", "N", "N", "Ga", "Ga", "Ga", "Ga", "N", "N", "N", "N", "Ga", "Ga", "Ga", "Ga", "N", "N", "N", "N", "Ga", "Ga", "Ga", "Ga", "N", "N", "N", "N", "Ga", "Ga", "Ga", "Ga", "N", "N", "N", "N", "La", "La", "Ga", "N", "La", "La", "La", "La", "La", "La", "La", "La", "La"], "cartesian_positions_angstrom": [[6.412, 5.413, -13.96], [6.463, 1.797, -13.979], [3.443, 3.539, -12.629], [6.145, 5.481, -11.548], [6.209, 1.892, -11.561], [6.705, 3.694, -10.122], [2.669, 3.723, -9.924], [1.571, 0.873, -8.419], [6.371, 3.713, -8.194], [4.837, 2.733, -7.484], [3.163, 5.56, -7.479], [4.713, 0.932, -8.422], [1.582, 2.743, -7.484], [6.346, 5.53, -7.53], [3.229, 3.687, -7.198], [-0.009, 0.111, -5.499], [1.515, 2.707, -5.493], [3.179, 0.011, -5.609], [4.881, 2.704, -5.471], [4.756, 0.906, -4.863], [6.384, 3.708, -4.871], [1.606, 0.91, -4.864], [3.197, 3.681, -5.028], [4.783, 0.92, -2.917], [6.377, 3.682, -2.917], [1.594, 0.92, -2.917], [3.188, 3.682, -2.917], [0.0, 0.0, -2.277], [1.594, 2.761, -2.277], [3.188, 0.0, -2.277], [4.783, 2.761, -2.277], [0.0, 0.0, -0.32], [1.594, 2.761, -0.32], [3.188, 0.0, -0.32], [4.783, 2.761, -0.32], [4.783, 0.92, 0.32], [6.377, 3.682, 0.32], [1.594, 0.92, 0.32], [3.188, 3.682, 0.32], [4.783, 0.92, 2.277], [6.377, 3.682, 2.277], [1.594, 0.92, 2.277], [3.188, 3.682, 2.277], [0.0, 0.0, 2.917], [1.594, 2.761, 2.917], [3.188, 0.0, 2.917], [4.783, 2.761, 2.917], [-0.001, 0.005, 4.865], [1.609, 2.758, 4.858], [3.191, 0.018, 4.858], [4.768, 2.756, 4.857], [4.783, 0.923, 5.532], [6.376, 3.683, 5.453], [1.594, 0.922, 5.527], [3.188, 3.688, 5.528], [6.364, 3.675, 7.342], [1.581, 0.912, 7.475], [4.795, 0.924, 7.482], [3.192, 3.708, 7.476], [-0.002, 0.011, 8.149], [6.381, 5.502, 8.189], [7.957, 2.772, 8.188], [4.791, 2.777, 8.193], [3.146, 1.871, 10.032], [6.477, 3.731, 10.192], [9.541, 5.514, 10.177], [1.741, 2.594, 11.842], [6.075, 6.136, 13.403], [6.21, 1.899, 12.892], [3.098, 4.116, 12.89], [3.966, 2.064, 16.213], [7.16, 3.941, 16.076], [4.138, 5.841, 16.304], [4.908, 3.948, 19.852], [8.099, 5.763, 19.67], [1.71, 2.052, 19.96]]}, "structure_relaxed_in_r2scan": {"lattice_angstrom": [[6.377, 0.0, 0.0], [3.188, 5.523, 0.0], [2.667, 2.849, 34.895]], "species": ["N", "N", "Ga", "La", "La", "N", "La", "Ga", "Ga", "N", "N", "Ga", "N", "N", "Ga", "Ga", "Ga", "Ga", "Ga", "N", "N", "N", "N", "Ga", "Ga", "Ga", "Ga", "N", "N", "N", "N", "Ga", "Ga", "Ga", "Ga", "N", "N", "N", "N", "Ga", "Ga", "Ga", "Ga", "N", "N", "N", "N", "Ga", "Ga", "Ga", "Ga", "N", "N", "N", "N", "Ga", "Ga", "Ga", "Ga", "N", "N", "N", "N", "La", "La", "Ga", "N", "La", "La", "La", "La", "La", "La", "La", "La", "La"], "cartesian_positions_angstrom": [[6.311, 5.442, -13.997], [6.298, 1.816, -14.019], [3.359, 3.586, -12.721], [6.033, 5.47, -11.602], [6.042, 1.905, -11.62], [6.612, 3.676, -10.133], [2.544, 3.705, -10.025], [1.581, 0.897, -8.417], [6.346, 3.716, -8.205], [4.828, 2.723, -7.466], [3.166, 5.57, -7.486], [4.695, 0.921, -8.438], [1.577, 2.758, -7.47], [6.342, 5.532, -7.505], [3.231, 3.698, -7.3], [-0.005, 0.1, -5.516], [1.529, 2.721, -5.502], [3.182, 0.01, -5.596], [4.867, 2.711, -5.483], [4.765, 0.91, -4.852], [6.384, 3.701, -4.858], [1.603, 0.918, -4.856], [3.198, 3.683, -4.97], [4.783, 0.92, -2.917], [6.377, 3.682, -2.917], [1.594, 0.92, -2.917], [3.188, 3.682, -2.917], [0.0, 0.0, -2.277], [1.594, 2.761, -2.277], [3.188, 0.0, -2.277], [4.783, 2.761, -2.277], [0.0, 0.0, -0.32], [1.594, 2.761, -0.32], [3.188, 0.0, -0.32], [4.783, 2.761, -0.32], [4.783, 0.92, 0.32], [6.377, 3.682, 0.32], [1.594, 0.92, 0.32], [3.188, 3.682, 0.32], [4.783, 0.92, 2.277], [6.377, 3.682, 2.277], [1.594, 0.92, 2.277], [3.188, 3.682, 2.277], [0.0, 0.0, 2.917], [1.594, 2.761, 2.917], [3.188, 0.0, 2.917], [4.783, 2.761, 2.917], [0.003, 0.001, 4.884], [1.609, 2.755, 4.876], [3.195, 0.013, 4.876], [4.774, 2.754, 4.876], [4.787, 0.92, 5.517], [6.38, 3.681, 5.462], [1.601, 0.92, 5.518], [3.191, 3.683, 5.513], [6.361, 3.675, 7.376], [1.584, 0.906, 7.491], [4.798, 0.92, 7.5], [3.193, 3.7, 7.49], [0.004, 0.005, 8.123], [6.384, 5.502, 8.178], [7.957, 2.763, 8.173], [4.792, 2.771, 8.162], [3.124, 1.887, 10.083], [6.516, 3.746, 10.259], [9.558, 5.405, 10.165], [1.764, 2.53, 12.007], [5.957, 6.216, 13.571], [6.111, 1.988, 12.918], [3.05, 4.165, 12.904], [3.917, 2.232, 16.31], [7.038, 4.069, 16.256], [3.768, 5.868, 16.32], [4.766, 4.615, 20.007], [8.014, 6.46, 19.78], [1.584, 2.75, 20.06]]}}], "notes_on_the_results": {"notes": ["in its cell the two crystals have mixed, so the interface isn't abrupt: the barrier there is that of the mixed layer found, and not of the contact's own crystal and face, and the interface energy includes the heat of that reaction, as far as this thin cell and short search let it go", "the search could add or remove atoms at the chemical potentials given, as if from a reservoir, and the interface energy includes what that gained; had the two crystals been their only source, with pure elements left over, the same cells would give −0.95 J/m², or less if those elements reacted in turn"]}, "run_times": ["structure search with the learned potential PET-MAD, 2 runs (76 to 104 atoms): 429 to 505 s each on 16 vCPUs (AMD EPYC).", "r²SCAN relaxation in our DFT code (76 atoms): 228 s on 16 vCPUs (Intel Xeon).", "r²SCAN single point in our DFT code (76 atoms): 378 s on 16 vCPUs (Intel Xeon)."]}